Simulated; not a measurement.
{"material": "amorphous As₃₅Ge₁₀Se₃₅.₈Te₁₉.₂", "family": "chalcogenide glasses", "design": {"Ge": 10, "As": 35, "Sb": 0, "Si": 0, "Ga": 0, "chalcogens": {"Se": 65, "Te": 35}}, "nominal_atomic_percent": {"As": 35, "Ge": 10, "Se": 35.75, "Te": 19.25}, "method": "A learned potential (a NEP fitted to r²SCAN-D3) cooled 16 melts of about 400 atoms from 1400 K at 0.5 K/ps in LAMMPS. The melts were cooled under 0.1 GPa, which was then released. The densities and neighbours are the potential's, at 300 K, over the 16 that stayed amorphous. The mean coordination counts an atom's neighbours, which lie within 1.18 times the sum of the covalent radii. The neighbours are counted in the same way. The rest are means over small cells, which the potential quenched faster. r²SCAN-D3 in the DFT code relaxed the atoms without spin, in a cell whose volume the potential had set, and HSE06 was run on the result. A gap lies between a cell's highest filled and lowest empty levels at Γ. The gap without tail states leaves about four orbitals per hundred atoms out of each band. The formation energy is from the elements' crystals, with no correction. The quench is many orders of magnitude faster than any real melt's, and the glass has no hydrogen or pores, so a deposited film may be denser or lighter. This composition may crystallise or unmix when it is really melted. In tests r²SCAN-D3 lowered the potential's resting cells by 20 to 75 meV/atom, so the potential's structures are approximate.", "check_against_measurements": {"summary": "This method's density was compared with 44 bulk chalcogenide glasses. It was 5% low on average and 12% low at worst, and a change between any two was off by 4.4% (root mean square). Between like glasses of one series it did no better than keeping the volume of an atom constant. The error follows the composition, for a reason that is unchecked. Ge–As–Se glasses with at most 25% Ge and at least 60% Se were 6 to 10% too light and GeS₂ 12%, while selenides with 33 to 40% Ge were within 2%, glasses with Ga within about 3%, and tellurides 0 to 5% too light. The number density is the same quantity over the known mean mass, so it has the same errors. No deposited film was compared, and nor was any gap, formation energy or coordination number.", "properties": {"density": {"bar": "met", "least_change_taken_as_resolved": "13%"}, "number density": {"bar": "met", "least_change_taken_as_resolved": "13%"}}}, "density_g_per_cm3": {"mean": 4.539, "standard_error": 0.009}, "atoms_per_nm3": {"mean": 31.679, "standard_error": 0.064}, "mean_coordination": {"mean": 2.582, "standard_error": 0.004}, "formation_energy_ev_per_atom": {"mean": -0.005, "standard_error": 0.004}, "r2scan_gap_ev": {"mean": 0.783, "standard_error": 0.067}, "r2scan_gap_without_tail_states_ev": {"mean": 1.405, "standard_error": 0.036}, "hse06_gap_ev": {"mean": 1.113, "standard_error": 0.072}, "hse06_gap_without_tail_states_ev": {"mean": 1.835, "standard_error": 0.041}, "each_glass_density_g_per_cm3": [4.59, 4.504, 4.493, 4.55, 4.541, 4.522, 4.504, 4.57, 4.508, 4.489, 4.519, 4.574, 4.6, 4.549, 4.517, 4.587], "neighbours": {"As": {"As": {"number": 1.076, "distance_angstrom": 2.521}, "Ge": {"number": 0.1, "distance_angstrom": 2.487}, "Se": {"number": 1.154, "distance_angstrom": 2.428}, "Te": {"number": 0.692, "distance_angstrom": 2.663}}, "Ge": {"As": {"number": 0.35, "distance_angstrom": 2.487}, "Ge": {"number": 0.025, "distance_angstrom": 2.523}, "Se": {"number": 2.959, "distance_angstrom": 2.392}, "Te": {"number": 0.656, "distance_angstrom": 2.623}}, "Se": {"As": {"number": 1.13, "distance_angstrom": 2.428}, "Ge": {"number": 0.828, "distance_angstrom": 2.392}, "Se": {"number": 0.004, "distance_angstrom": 2.369}, "Te": {"number": 0.049, "distance_angstrom": 2.6}}, "Te": {"As": {"number": 1.258, "distance_angstrom": 2.663}, "Ge": {"number": 0.341, "distance_angstrom": 2.623}, "Se": {"number": 0.092, "distance_angstrom": 2.6}, "Te": {"number": 0.417, "distance_angstrom": 2.828}}}, "small_cells": {"asked": 6, "relaxed": 6, "with_hse06": 6, "whose_relaxation_ended_early": 0, "with_crystalline_order": 0}, "run_times": ["a learned potential's quench at 0.5 K/ps in LAMMPS, 4 melts to a run, 4 runs (400 atoms): 6,043 to 6,833 s each on 4 vCPUs (AMD EPYC).", "a learned potential's quench of 6 small cells in LAMMPS (79 atoms): 244 s on 4 vCPUs (AMD EPYC).", "r²SCAN-D3 relaxation, 6 runs (79 to 81 atoms): 214 to 385 s each on 16 vCPUs (AMD EPYC).", "r²SCAN-D3 single point, 6 runs (79 to 81 atoms): 9 to 22 s each on 16 vCPUs (AMD EPYC, Intel Xeon).", "HSE06 single point, 6 runs (79 to 81 atoms): 31 to 96 s each on 16 vCPUs (AMD EPYC, Intel Xeon)."]}